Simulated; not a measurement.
{"formula": "K2NiO2", "space_group": "I4/mmm", "property": "infrared spectrum", "method": {"name": "r²SCAN+U (U = 2.4 eV on Ni), from the harmonic vibrations at Γ and the Born charges, with those charges from Berry phases, and with the electronic permittivity in HSE06", "program": "dft", "known_error": "In our tests of r²SCAN on 200 measured infrared and Raman lines of 41 crystals, half of the frequencies were within 1.6% and nine in ten within 7%, soft ones worst, but no intensity was compared with a measurement; none of those tests was on a magnet."}, "notes": ["In our tests HSE06's electronic permittivity was 5% below the measured one in MnO, and 7 to 25% below PBEsol+U's in four oxides.", "By symmetry, the optical modes are 2A1g + 2Eg, seen in Raman spectra alone; and 2A2u + 2Eu, seen in infrared spectra alone.", "Only a few kinds of bond are examined in naming a mode's motion, so it may also stretch others.", "The magnetic order has less symmetry than the atoms, and the modes are averaged over its domains, so any splitting that it causes is left out.", "The lines are at their harmonic, transverse frequencies. Stability away from Γ wasn't calculated. Intensities are areas, averaged over directions and for a mole of the formula as it's written. A relative one has the largest as 100, and is null where symmetry forbids the line. Brackets give the direction of the field that is absorbed. Only the main shares of the kinetic energy are given.", "The remaining notes are on the crystal's structure and ground state.", "In our tests on oxides, the gap in r²SCAN with a U missed measured ones by 0.5 eV on average, and was about as often too wide as too narrow.", "r²SCAN+U can choose the wrong magnetic order, or give one to a crystal that really has none."], "caution": "The crystal's structure or ground state is in some doubt; see the notes after the results.", "structure": {"cell": {"a": 3.913, "c": 12.846}, "sites": [["K", "4e", 0, 0, 0.3431], ["Ni", "2a", 0, 0, 0], ["O", "4e", 0, 0, 0.1321]], "relaxed_in": "r²SCAN+U (U = 2.4 eV on Ni)", "starting_structure": "a measured one from the Crystallography Open Database"}, "values": {"infrared_active_lines": 4, "strongest_line_cm-1": 832, "its_intensity_km_per_mol": 693, "total_intensity_km_per_mol": 1246, "highest_polar_longitudinal_frequency_cm-1": 898, "lines": [{"frequency_cm-1": 87, "symmetry": "Eg", "relative_intensity": null, "raman_active": true, "kinetic_energy": "K 66%, O 34%"}, {"frequency_cm-1": 143, "symmetry": "Eu (⊥ c)", "relative_intensity": 22, "raman_active": false, "kinetic_energy": "K 50%, Ni 46%"}, {"frequency_cm-1": 154, "symmetry": "A1g", "relative_intensity": null, "raman_active": true, "kinetic_energy": "K 100%"}, {"frequency_cm-1": 156, "symmetry": "A2u (∥ c)", "relative_intensity": 20, "raman_active": false, "kinetic_energy": "K 54%, Ni 30%, O 16%"}, {"frequency_cm-1": 178, "symmetry": "Eg", "relative_intensity": null, "raman_active": true, "kinetic_energy": "O 66%, K 34%", "motion": "turns NiO₂ groups"}, {"frequency_cm-1": 235, "symmetry": "Eu (⊥ c)", "relative_intensity": 38, "raman_active": false, "kinetic_energy": "O 77%, Ni 20%", "motion": "bends NiO₂ groups"}, {"frequency_cm-1": 738, "symmetry": "A1g", "relative_intensity": null, "raman_active": true, "kinetic_energy": "O 100%", "motion": "stretches Ni–O symmetrically"}, {"frequency_cm-1": 832, "symmetry": "A2u (∥ c)", "relative_intensity": 100, "raman_active": false, "kinetic_energy": "O 65%, Ni 35%", "motion": "stretches Ni–O antisymmetrically"}]}, "ground_state": {"method": "r²SCAN+U", "program": "dft", "energy_above_hull_meV_per_atom": 0, "magnetic_order": "antiferromagnetic"}, "notes_on_the_results": {"notes": ["The Born charges, as means over directions and each element's atoms, are 1.19 for K, 0.61 for Ni and −1.49 for O. A line's dipole needn't follow from the mean Born charges, since their principal values run from −0.21 to 2.25 for Ni and from −2.35 to −1.06 for O.", "The remaining notes are on the crystal's structure and ground state.", "The lowest calculated mixture of competing phases rests on the fitted energy of Ni, with which that metal's compounds are usually off by 0.1 eV for each of its atoms, and seldom by over 0.3. Alloys and other metal-rich compounds of Ni are left out in r²SCAN+U, and one of them might lower the mixture."]}, "run_times": {"this_property": ["r²SCAN+U finite-difference Γ-point phonons with their ground state (10 atoms, 96 k-points, spin-polarised): 82 s on 16 vCPUs (AMD EPYC).", "r²SCAN+U single point with Berry-phase polarisation, 6 runs (10 atoms, 6×6×6 k-mesh, spin-polarised): 16 to 39 s each on 4 vCPUs (AMD EPYC), summing to 3.3 min.", "r²SCAN+U single point with Berry-phase polarisation, 3 runs (10 atoms, 6×6×6 k-mesh, spin-polarised): 16 to 34 s each on 16 vCPUs (AMD EPYC), summing to 79 s.", "HSE06 single point (10 atoms, 36 k-points, spin-polarised): 18 s on 16 vCPUs (AMD EPYC).", "HSE06 DFPT permittivity and Born charges with their ground state (10 atoms, 36 k-points, further k-points of its own for the field's response, spin-polarised): 96 s on 32 vCPUs (AMD EPYC).", "Together these used 1.9 vCPU-hours."]}}